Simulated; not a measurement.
{"formula": "Cs2MgSn3Se8", "space_group": "P2_12_12_1", "property": "relaxed structure and ground state", "method": {"name": "optB88-vdW", "program": "VASP 6.6.1", "in_general": "The crystal is relaxed with density functional theory in VASP, a plane-wave PAW code, using optB88-vdW, a nonlocal van der Waals functional, with spin. DFT starts from a learned potential's guess (PET-MAD or PET-OMat) where that lies near the starting structure, and from the starting structure too where the guess goes far. A few collinear magnetic orders are tried wherever a moment survives, and the relaxation keeps the starting symmetry unless such an order lowers it. All this is at 0 K, for perfectly ordered crystals, without zero-point energy, spin–orbit coupling or a Hubbard U. VASP gives the energies, forces and stresses, and our own optimiser moves the atoms and the cell, with the stress corrected for the finite cutoff."}, "structure": {"cell": {"a": 7.96, "b": 12.682, "c": 18.707}, "sites": [["Cs", "4a", 0.2393, 0.1829, 0.156], ["Cs", "4a", 0.2474, 0.877, 0.0514], ["Mg", "4a", 0.0162, 0.9986, 0.3457], ["Sn", "4a", 0.0032, 0.4818, 0.6515], ["Sn", "4a", 0.2297, 0.4264, 0.9842], ["Sn", "4a", 0.2417, 0.4433, 0.3209], ["Se", "4a", 0.0132, 0.1188, 0.9542], ["Se", "4a", 0.0179, 0.1147, 0.7404], ["Se", "4a", 0.0312, 0.8807, 0.232], ["Se", "4a", 0.0391, 0.8717, 0.4548], ["Se", "4a", 0.2333, 0.6284, 0.1577], ["Se", "4a", 0.2355, 0.6268, 0.9523], ["Se", "4a", 0.2495, 0.8606, 0.8507], ["Se", "4a", 0.2547, 0.6439, 0.3535]], "relaxed_in": "optB88-vdW", "starting_structure": "a measured one from the Crystallography Open Database", "before_relaxation": {"space_group": "P2_12_12_1", "cell": {"a": 7.905, "b": 12.766, "c": 18.474}, "sites": [["Cs", "4a", 0.2457, 0.1827, 0.1551], ["Cs", "4a", 0.2492, 0.8699, 0.0535], ["Mg", "4a", 0.0204, 0.9972, 0.3473], ["Sn", "4a", 0.0065, 0.482, 0.6519], ["Sn", "4a", 0.2327, 0.4298, 0.9848], ["Sn", "4a", 0.2371, 0.4483, 0.3198], ["Se", "4a", 0.0085, 0.1151, 0.9523], ["Se", "4a", 0.0126, 0.1069, 0.7389], ["Se", "4a", 0.027, 0.8819, 0.2333], ["Se", "4a", 0.0344, 0.8746, 0.458], ["Se", "4a", 0.2313, 0.6232, 0.1569], ["Se", "4a", 0.2395, 0.6228, 0.9497], ["Se", "4a", 0.2435, 0.8651, 0.8513], ["Se", "4a", 0.2442, 0.6418, 0.3559]]}}, "values": {"volume_Å3_per_atom": 33.72, "density_g_per_cm3": 4.5, "formation_energy_eV_per_atom": -0.78, "band_gap_eV": 1.03, "least_direct_gap_eV": 1.03, "magnetic_order": "none"}, "measured": ["Measured at an unlisted temperature: a = 7.905 Å, b = 12.766 Å and c = 18.474 Å (Morris et al., Chemistry of Materials, 2013; COD 4001811). The relaxed volume is 1.3% larger. In the measured cell, the relaxed fractional coordinates put every atom within 0.12 Å of its measured place."], "notes_on_the_results": {"notes": ["Relaxed Cs₂MgSn₃Se₈: space group P2_12_12_1, 56 atoms in the primitive cell, 33.72 Å³ per atom, 4.50 g/cm³", "Neighbours: Cs1 has 11 Se at 3.68 to 4.52 Å, 1 Cs at 4.35 Å, 2 Sn at 4.46 and 4.52 Å and 2 Mg at 4.49 and 4.61 Å [1 more Se at 5.17 Å]. Cs2 has 9 Se at 3.68 to 4.08 Å. Mg has 4 Se (2 at 2.58, 1 at 2.60 and 1 at 2.61 Å) [MgSe₄ tetrahedron, angles 97 to 118°]. Sn1, Sn2 and Sn3 have 4 Se at 2.51 to 2.64 Å [SnSe₄ tetrahedron, angles 96 to 118°]. Se1 and Se6 have 2 Sn at 2.60 to 2.64 Å (83 to 98° apart) and 3 Cs at 3.68 to 4.26 Å. Se2 has 2 Sn at 2.59 and 2.64 Å (96° apart) and 3 Cs (1 at 3.91, 1 at 4.00 and 1 at 4.52 Å). Se3 has 1 Sn at 2.51 Å, 1 Mg at 2.60 Å and 3 Cs (1 at 3.79, 1 at 3.91 and 1 at 4.41 Å). Se4 has 1 Sn at 2.52 Å, 1 Mg at 2.61 Å and 3 Cs (1 at 3.87, 1 at 4.04 and 1 at 4.21 Å). Se5 has 1 Sn at 2.52 Å, 1 Mg at 2.58 Å and 1 Cs at 3.73 Å. Se7 has 1 Sn at 2.53 Å, 1 Mg at 2.58 Å and 2 Cs at 3.68 and 3.76 Å. Se8 has 2 Sn at 2.61 and 2.62 Å (84° apart) and 2 Cs at 3.97 and 4.06 Å. The shortest Sn–Sn distance is 3.48 Å and Mg–Sn 3.80 Å.", "Formation energy: −0.780 eV per atom, from bcc Cs (space group Im-3m), hcp Mg (space group P6_3/mmc), grey Sn (space group Fd-3m) and trigonal Se (space group P3_121).", "Magnetism: no moments survive from a start with parallel spins.", "Band gap (optB88-vdW): 1.03 eV, direct, at Γ. The valence bands are as high at the zone-boundary point k = (0, 0, 0.5), to within 0.01 eV. Here k is in the reciprocal axes of the conventional cell."]}, "run_times": {"this_calculation": ["The learned potential PET-MAD, first guess at the structure, which DFT may not use (56 atoms): 27 s on 4 vCPUs (AMD EPYC).", "VASP, optB88-vdW single point, 2 runs (56 atoms): 13 min (4 k-points, spin-polarised, light settings) and 22 min (12 k-points) on 32 vCPUs (AMD EPYC).", "The learned potential PET-OMat, finite-difference Hessian to precondition DFT's relaxation (56 atoms): 20 s on 4 vCPUs (AMD EPYC).", "VASP, optB88-vdW relaxation (56 atoms, 4 k-points, 7 steps): 56 min on 32 vCPUs (AMD EPYC).", "VASP, optB88-vdW single point with band energies (56 atoms, 6 k-points, bands at 36 k-points): 81 min on 32 vCPUs (AMD EPYC).", "Together these used 92 vCPU-hours."]}}